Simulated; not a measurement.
{"formula": "K2NaTcO4", "space_group": "I-4", "property": "band gap", "method": {"name": "HSE06, without phonons or spin–orbit coupling, but for the values that name the coupling", "program": "dft", "known_error": "In our tests on 150 semiconductors to which it gave 1 to 4 eV, HSE06 missed the measured gap by 0.3 eV on average, and was up to about 1 eV too narrow in ionic ones."}, "notes": ["Coordinates of k are in the reciprocal axes of the conventional cell."], "structure": {"cell": {"a": 6.046, "c": 7.365}, "sites": [["K", "2a", 0, 0, 0], ["K", "2c", 0, 0.5, 0.25], ["Na", "2b", 0, 0, 0.5], ["Tc", "2d", 0, 0.5, 0.75], ["O", "8g", 0.1666, 0.2736, 0.6651]], "relaxed_in": "r²SCAN", "starting_structure": "a calculated one from the Alexandria database"}, "values": {"band_gap_eV": 1.95, "gap_type": "indirect", "valence_top_at": "Γ", "conduction_bottom_at": "zone-boundary point k = (0, 0, 1)", "least_direct_gap_eV": 2.21, "least_direct_gap_at": "Γ", "band_gap_with_spin_orbit_eV": 1.95}, "ground_state": {"method": "r²SCAN", "program": "dft", "energy_above_hull_meV_per_atom": 42, "band_gap_eV": 0.75, "magnetic_order": "none"}, "notes_on_the_results": {"notes": ["Spin–orbit coupling doesn't change the gap in r²SCAN on this structure, and so is taken not to change HSE06's."]}, "run_times": {"this_property": ["HSE06 single point with band energies (8 atoms, 5×5×5 k-mesh, bands at 4 k-points): 23 s on 16 vCPUs (Intel Xeon).", "r²SCAN+SOC single point with band energies (8 atoms, 5×5×5 k-mesh, with a search for the band edges over many further k-points): 14 s on 16 vCPUs (Intel Xeon).", "Together these used 9.9 vCPU-minutes.", "Of these, the runs added for a study of the band edges with spin–orbit coupling (methods run: r²SCAN+SOC) used 3.7 vCPU-minutes.", "A calculation may also rest on runs that weren't added for it."]}}